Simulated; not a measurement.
{"reaction": "SeHI → SeH + I", "what": "Loss of I from hydridoiodoselenium as a radical, in the gas", "about": "Each species is calculated as one uncharged molecule in vacuum, in its lowest form found, whatever its form in a real solid, liquid or vapour. Molecules are chosen to fill series, and some have never been made.", "series": ["Loss of I from MHI as a radical, in the gas", "Loss of X from SeHX as a radical, in the gas", "Loss of I from SeIZ as a radical, in the gas"], "method": {"program": "The DFT code, in Gaussian basis sets, with all electrons and scalar relativity (X2C).", "structures": "Shapes, conformers and spins were searched with the learned potential OrbMol-v2. The lowest few of each spin were then relaxed in PBE0-D3(BJ), which also gave the harmonic vibrations. That used x2c-TZVPPall on C and H, and the energies' basis on other atoms.", "energies": "Single points on those structures, each with a search for lower electronic states, in x2c-TZVPPall (quadruple zeta from K on) with added diffuse functions, and with no counterpoise correction. Open shells are unrestricted, and so is a singlet where that lowers it. Each species has the spin that is lowest in ωB97M-V, which is the main method. ωB97M(2) is a double hybrid.", "CCSD(T)": "On restricted Hartree–Fock orbitals, in x2c-TZVPPall, plus MP2's change on going to x2c-QZVPPall with added diffuse functions. Hf to Hg instead have cc-pwCVTZ-PP and cc-pwCVQZ-PP, with core potentials. The valence is correlated, with any shells just under it, and the rest is frozen. It isn't extrapolated to a complete basis.", "thermal_terms": "An ideal gas at 1 bar, of rigid rotors with PBE0-D3(BJ)'s unscaled harmonic vibrations. The entropy of modes under about 100 cm⁻¹ is damped by Grimme's formula. Only one conformer counts, so entropies and free energies of floppy molecules are rough. All the methods share these terms, and the spin–orbit shift.", "charges_and_bond_orders": "Intrinsic charges and spin populations come from the DFT code's own form of intrinsic atomic orbitals, and bond orders are Wiberg–Mayer indices in similar orbitals.", "spin_orbit_coupling": "Its shift is that of self-consistent two-component PBE0, in a triple-zeta basis with spin–orbit core potentials on heavy atoms. A light degenerate radical has its first-order lowering instead, and a free F, Cl or Br atom has its hydride's shift plus that lowering (an atom's from the DFT code's built-in PBE atom)."}, "check_against_measurements": "On 36 measured main-group bond enthalpies (nearly all to H, halogens or alkyls, and none of them to Ga or In), ωB97M-V is off by a mean of 10 kJ/mol (3.1%), and passes the marks that were set beforehand. Its changes between like molecules are 18% off, and 40 of the 40 clear ones have the right sign. The other methods' mean errors are PBE0-D3(BJ) 4.7% on 39, r²SCAN-D4 5.4% on 39, ωB97M(2) 3.3%, CCSD(T) 3.3% on 38. Cases that the two ωB97M functionals were probably fitted to don't count for those.", "check_of_the_search": "Of 139 random reactions that were searched again, with 2.5 times the effort and other random starts, 0 of 263 species and 2 of 32 saddles came out over 4 kJ/mol lower. The largest fall in a barrier was 41 kJ/mol (13%). The reaction enthalpies moved by a mean of 0.1 kJ/mol (0.04%). That leaves out 1 whose repeat hadn't ended.", "doubts": ["SeH has a degenerate ground state, whose spin–orbit lowering (about 11 kJ/mol to first order) is treated only roughly, and may be missed in part or wholly. Every method shares that error."], "products_less_reactants": {"enthalpy_at_298_K_kJ_per_mol": {"ωB97M-V": 154.7, "PBE0-D3(BJ)": 174.0, "r²SCAN-D4": 168.8, "ωB97M(2)": 168.3, "CCSD(T)": 164.6}, "agreement": "The 5 values agree on its sign. They span 19 kJ/mol, or 12% of ωB97M-V's.", "its_parts_kJ_per_mol": {"ωB97M-V electronic energy": 198.9, "spin–orbit shift": -41.9, "PBE0-D3(BJ) zero-point energy": -5.8, "heating to 298 K": 3.4}, "PBE0-D3(BJ)_entropy_at_298_K_J_per_mol_K": 103, "ωB97M-V_Gibbs_energy_at_1_bar_kJ_per_mol": {"298 K": 124, "500 K": 103, "700 K": 82}, "D3(BJ)_dispersion's_part_of_PBE0's_value_kJ_per_mol": 5.0}, "the_broken_bond_in_PBE0-D3(BJ)": {"ligand": "I", "distances_Å": {"Se–I": 2.505}, "bond_order": 1.01, "relaxed_force_constant_N_per_m": 197, "ligand's_intrinsic_charge_e": -0.02, "ligand's_Bader_charge_e": -0.03, "electronic_energy_to_part_the_unrelaxed_fragments_kJ_per_mol": 218, "their_relaxation_afterwards_kJ_per_mol": {"the rest": 0, "the ligand": 0}}, "ceilings_on_the_rate": {"method": "A rough ceiling, as no path was searched: the equilibrium constant, times the rate at which the two products would rejoin if every collision of hard spheres 5 Å across did so, and at most kT/h. A barrier to rejoining, a change of spin or the need to line up makes the real rate lower, perhaps by powers of ten. It's the forward rate alone, in the high-pressure limit, so a small molecule at a reactor's pressure can be far slower, and a surface far faster. The rates aren't checked against measurements, and an error of 10 kJ/mol changes one 8-fold at 300 °C. The methods share their entropies, whose error can be tenfold too, and isn't in the spread.", "200 °C": {"log10_of_the_rate_per_s": {"ωB97M-V": -1.9, "PBE0-D3(BJ)": -4.1, "r²SCAN-D4": -3.5, "ωB97M(2)": -3.5, "CCSD(T)": -3.0}, "spread_across_methods_in_powers_of_ten": 2.1, "in_ωB97M-V": {"set_by": "the products' parting", "ΔH_kJ_per_mol": 155, "log10_of_the_prefactor_of_exp(−ΔH/RT)_per_s": 15.2}}, "300 °C": {"log10_of_the_rate_per_s": {"ωB97M-V": 1.0, "PBE0-D3(BJ)": -0.7, "r²SCAN-D4": -0.3, "ωB97M(2)": -0.2, "CCSD(T)": 0.1}, "spread_across_methods_in_powers_of_ten": 1.8, "in_ωB97M-V": {"set_by": "the products' parting", "ΔH_kJ_per_mol": 156, "log10_of_the_prefactor_of_exp(−ΔH/RT)_per_s": 15.2}}, "400 °C": {"log10_of_the_rate_per_s": {"ωB97M-V": 3.1, "PBE0-D3(BJ)": 1.6, "r²SCAN-D4": 2.0, "ωB97M(2)": 2.0, "CCSD(T)": 2.3}, "spread_across_methods_in_powers_of_ten": 1.5, "in_ωB97M-V": {"set_by": "the products' parting", "ΔH_kJ_per_mol": 156, "log10_of_the_prefactor_of_exp(−ΔH/RT)_per_s": 15.2}}}, "species": [{"species": "SeHI", "name": "hydridoiodoselenium", "formula": "HISe", "spin": "singlet", "starts_relaxed": {"by the learned potential": 8, "by DFT, until clearly higher": 3}, "in_PBE0-D3(BJ)": {"bonds_to_the_centre": [{"ligand": "H", "count": 1, "distances_Å": {"Se–H": 1.468}, "bond_order": 0.98, "relaxed_force_constant_N_per_m": 343, "ligand's_intrinsic_charge_e": 0.1}, {"ligand": "I", "count": 1, "distances_Å": {"Se–I": 2.505}, "bond_order": 1.01, "relaxed_force_constant_N_per_m": 197, "ligand's_intrinsic_charge_e": -0.02}], "angles_degrees": {"H–Se–I": [94]}, "centre's_charge_e": {"intrinsic": -0.08, "Bader": 0.11}, "dipole_moment_D": 0.77, "highest_filled_level_eV": -6.76, "orbital_gap_eV": 3.98, "zero_point_energy_kJ_per_mol": 20.3, "entropy_at_298_K_J_per_mol_K": 283, "strongest_harmonic_infrared_bands_[cm⁻¹,km/mol]": [[262, 1], [714, 3], [2421, 3]], "atoms_Å": "Se 0.000 0.000 0.000; H 0.613 -1.248 0.470; I -2.283 -0.588 0.849"}}, {"species": "SeH", "name": "selenium monohydride", "formula": "HSe", "spin": "doublet", "⟨S²⟩_in_ωB97M-V": 0.753, "starts_relaxed": {"by the learned potential": 8, "by DFT, until clearly higher": 1}, "in_PBE0-D3(BJ)": {"bonds_to_the_centre": [{"ligand": "H", "count": 1, "distances_Å": {"Se–H": 1.468}, "bond_order": 0.99, "relaxed_force_constant_N_per_m": 346, "ligand's_intrinsic_charge_e": 0.09}], "centre's_charge_e": {"intrinsic": -0.09, "Bader": 0.09}, "centre's_intrinsic_spin_population": 1.02, "dipole_moment_D": 0.48, "highest_filled_level_eV": -6.99, "orbital_gap_eV": 2.6, "zero_point_energy_kJ_per_mol": 14.5, "entropy_at_298_K_J_per_mol_K": 205, "strongest_harmonic_infrared_bands_[cm⁻¹,km/mol]": [[2429, 10]], "atoms_Å": "Se 0.000 0.000 0.000; H -0.220 0.365 1.405"}}, {"species": "I", "name": "iodine atom", "formula": "I", "smiles": "[I]", "spin": "doublet", "⟨S²⟩_in_ωB97M-V": 0.753}], "run_times": ["search over shapes, conformers and spins, with the learned potential OrbMol-v2, 2 runs (2 to 3 atoms): 10 to 12 s each on 4 vCPUs (AMD EPYC).", "PBE0-D3(BJ) relaxations and vibrations, in the DFT code, 3 runs (1 to 3 atoms): 6 to 101 s each on 4 vCPUs (AMD EPYC).", "single points in four functionals, with PBE0's charges and bond orders, in the DFT code, 3 runs (1 to 3 atoms): 7 to 65 s each on 4 vCPUs (AMD EPYC).", "PBE0 single points without and with spin–orbit coupling, in the DFT code, 3 runs (1 to 3 atoms): 4 to 11 s each on 4 vCPUs (AMD EPYC).", "CCSD(T) in a triple-zeta basis, and MP2 in a quadruple-zeta one, in the DFT code (3 atoms): 11 s on 8 vCPUs (AMD EPYC).", "CCSD(T) in a triple-zeta basis, and MP2 in a quadruple-zeta one, in the DFT code, 2 runs (1 to 2 atoms): 4 to 5 s each on 4 vCPUs (AMD EPYC).", "PBE0-D3(BJ) single points of the two unrelaxed fragments, in the DFT code (2 atoms): 7 s on 4 vCPUs (AMD EPYC)."]}